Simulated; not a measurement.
{"property": "core-level binding energies and their shifts (XPS)", "surface": "bare Mo(110)", "species": "Si(OEt)4 (tetraethoxysilane), adsorbed whole. Its Si is bonded to 1 Mo of the surface; 2 of its O are each bonded to 1 Mo of the surface; 1 of its O is bonded to 2 Mo of the surface.", "structure_from": "r²SCAN+rVV10 in our DFT code relaxed it, after a search with a learned potential. It's the lowest structure found in which the adsorbate stays whole, and its reactions, which may lead lower, weren't searched for. In that functional it lies at -2.35 eV from the clean slab and the free adsorbate.", "series": ["Core levels after adsorption of the compounds SiX4 on bare Mo(110), changing the ligands", "Core levels after adsorption of Si(OEt)4 on the close-packed faces of bare metals, changing the metal", "Core levels after adsorption of Si(OEt)4 on the metals, nitrides and oxides that meet in selective deposition, changing the surface"], "slab": "The slab was cut from the bulk crystal, with 4 atomic layers. The lowest 2 are held at the bulk's places. Here its cell has 64 Mo, Si, 8 C, 4 O and 20 H in all, on 1.12 nm², which makes 0.89 of the added species per nm².", "definition": "A binding energy is the energy that takes one electron out of that atom's core shell, with the other electrons relaxed and the nuclei held, as in the main line of an X-ray photoelectron spectrum (XPS). It counts from the Fermi level. For a shift from a gas, the clean face's work function is added. A shift is this line less the other, so that a positive one is a higher binding energy. Its initial-state part is the change in the depth of the shell's Kohn–Sham level without a hole, and its final-state part is the rest, which is negative where the hole is better screened. Satellites, multiplets and vibrations are left out.", "method": "Plane-wave PAW DFT in VASP 6.6.1, in r²SCAN, RPBE and PBEsol, all on that one structure, with a cutoff of 450 eV, real-space projectors, Gaussian smearing of 0.15 eV, a Γ-centred 3×3 mesh, and the Coulomb kernel cut off across the vacuum. The PAW files are Mo_sv, Si_GW, C, O and H. Each energy is the difference of two self-consistent total energies, with and without the hole (ΔSCF). The hole is spherical and has no spin, and the rest of the core is frozen. The runs have no spin. The electron goes to the Fermi level. Our own classical correction, for a charge and its mirror image with the calculated dipole, takes out the repulsion of the hole's periodic images. Charges are Bader's, from critic2, and count the hole's own. They're only a rough guide to a shift, since a hole makes its atom's basin swell, and the border between two atoms of one element moves easily. So a species' gain of Bader electrons overstates what the hole draws from the slab, most of all where its atom is bonded to the surface. A bond here is a distance within about 0.4 Å of the sum of two covalent radii.", "scale": "The calculation gives only differences, so each functional is made to match one measured line of each element, which no shift depends on: Si 2p3/2 at 107.1 eV in SiH4 gas (our estimate from the 107.3 eV that Ozaki et al., 2016 give for Si 2p, which we take for the doublet's centre); O 1s at 539.9 eV in H2O gas (as given by Ozaki et al., 2016); C 1s at 290.84 eV in CH4 gas (as given by Wang and Chong, 2025); Mo 3d5/2 at 227.9 eV from the Fermi level in molybdenum (as given by the X-Ray Data Booklet).", "known_errors": "Our lab check was on faces of metals, clean and with atoms or small molecules. r²SCAN missed 19 measured shifts of the substrate's own top atoms by 0.07 eV on average, or 20% of their mean size (RPBE by 0.06 eV and PBEsol by 0.06 eV), and by 0.1 at most, and had the right sign in 15 of the 15 of 0.2 eV or more. It missed 34 binding energies by 0.20 eV on average, or 0.05% (RPBE by 0.26 eV and PBEsol by 0.27 eV), and by 0.7 at most. In a change of those from one species or surface to another it missed by 0.29 eV, or 23% of the changes' mean size. That met our own marks. It had no case like this one, with such a species on this sort of substrate, so these values' errors may be larger. On the molecules by which we chose the PAW files, r²SCAN's shifts differed on average from those of all-electron PySCF, whose whole core relaxes, by 0.18 eV for Si (7%; 6 molecules; 0.11 eV in the final-state part alone), 0.03 eV for O (2%; 8 molecules; 0.05 eV in the final-state part alone), 0.05 eV for C (1%; 10 molecules; 0.03 eV in the final-state part alone) and 0.17 eV for Mo (3%; 4 molecules; 0.04 eV in the final-state part alone). In tests on Al, Cu or Ru, a line moved by 0.02 eV on average and 0.07 at most with the holes twice as far apart, at the same coverage (6 holes, in PBEsol); by 0.01 eV on average and 0.02 at most with a finer k-mesh (6 holes, in PBEsol); by 0.04 eV on average and 0.14 at most with a cutoff of 600 eV and exact projectors (6 holes, in r²SCAN). At the top of a tall species the holes' distance moved one by 0.11 eV. No thicker slab of a metal was tested. No shift of a surface species from a free molecule was checked against measurements, and such a one also has the error of the face's vacuum level. The lines are for this coverage, and include the field of the species in the other cells. In three PBEsol tests outside metals, a quarter of the coverage moved a line by 0.14 to 0.37 eV, or 14 to 27% of the species' change to the vacuum level. A line also depends on its structure: bonds 0.02 Å shorter moved one molecule's Hf 4f by 0.22 eV.", "doubts_on_the_structure": ["It counts as whole, but has 1 Si–O bond stretched by over 18%, and so has gone part of the way to a reaction."], "substrate": {"about": "Its own lines are of a hole in a supercell of 64 atoms of the bulk crystal, at the slab's calculated lattice. The scales' crystals have lattices of their own, so even a pure metal's line can differ a little from the one that sets its scale.", "binding_energy_eV": {"Mo 3d5/2": {"r²SCAN": 227.9, "RPBE": 227.9, "PBEsol": 227.9}}, "clean_face's_work_function_eV": {"r²SCAN": 4.63, "RPBE": 4.45, "PBEsol": 4.74}, "work_function_with_the_species_in_r²SCAN_eV": 3.24}, "lines": [{"line": "Si 2p3/2", "atom": "Si1", "which_is": "Si in Si(OEt)4, bonded to 4 O, and to Mo of the surface", "atoms_like_it_with_itself": 1, "bond_lengths_ang": {"O": [1.66, 1.72, 1.77, 1.94], "surface Mo": [2.58]}, "height_over_the_clean_face's_outermost_heavy_atom_ang": 2.2, "binding_energy_eV": {"r²SCAN": 101.57, "RPBE": 101.51, "PBEsol": 101.49}, "shifts": [{"from": "free Si(OEt)4's Si bonded to 4 O", "eV": {"r²SCAN": -1.3, "RPBE": -1.35, "PBEsol": -1.13}, "initial-state_part_in_r²SCAN_eV": 1.68, "final-state_part_in_r²SCAN_eV": -2.98}], "in_r²SCAN": {"bader_charge_without_and_with_the_hole_e": [2.22, 2.03], "species'_gain_of_bader_electrons_with_the_hole": 0.88, "correction_for_the_hole's_images_already_included_eV": -0.01}}, {"line": "O 1s", "atom": "O2", "which_is": "O in Si(OEt)4, bonded to C and Si, and to 2 Mo of the surface", "atoms_like_it_with_itself": 1, "bond_lengths_ang": {"C": [1.46], "Si": [1.94], "surface Mo": [2.21, 2.38]}, "height_over_the_clean_face's_outermost_heavy_atom_ang": 1.9, "binding_energy_eV": {"r²SCAN": 532.01, "RPBE": 531.97, "PBEsol": 532.15}, "shifts": [{"from": "free Si(OEt)4's O bonded to C and Si", "eV": {"r²SCAN": -0.92, "RPBE": -1.01, "PBEsol": -0.77}, "initial-state_part_in_r²SCAN_eV": 2.33, "final-state_part_in_r²SCAN_eV": -3.25}], "in_r²SCAN": {"bader_charge_without_and_with_the_hole_e": [-1.29, -0.81], "species'_gain_of_bader_electrons_with_the_hole": 0.58, "correction_for_the_hole's_images_already_included_eV": -0.01}}, {"line": "C 1s", "atom": "C3", "which_is": "C in Si(OEt)4, bonded to 2 H, O and C", "atoms_like_it_with_itself": 4, "bond_lengths_ang": {"H": [1.09, 1.1], "O": [1.43], "C": [1.51]}, "height_over_the_clean_face's_outermost_heavy_atom_ang": 3.2, "binding_energy_eV": {"r²SCAN": 286.45, "RPBE": 286.36, "PBEsol": 286.34}, "shifts": [{"from": "free Si(OEt)4's C bonded to 2 H, O and C", "eV": {"r²SCAN": -0.91, "RPBE": -1.08, "PBEsol": -0.91}, "initial-state_part_in_r²SCAN_eV": 1.41, "final-state_part_in_r²SCAN_eV": -2.32}], "in_r²SCAN": {"bader_charge_without_and_with_the_hole_e": [0.48, -0.62], "species'_gain_of_bader_electrons_with_the_hole": 0.56, "range_of_the_like_atoms'_initial-state_shifts_from_this_one_eV": [-0.12, 0.07], "correction_for_the_hole's_images_already_included_eV": -0.03}}, {"line": "O 1s", "atom": "O4", "which_is": "O in Si(OEt)4, bonded to C and Si, and to Mo of the surface", "atoms_like_it_with_itself": 2, "bond_lengths_ang": {"C": [1.43], "Si": [1.77], "surface Mo": [2.18]}, "height_over_the_clean_face's_outermost_heavy_atom_ang": 2.3, "binding_energy_eV": {"r²SCAN": 531.99, "RPBE": 531.94, "PBEsol": 532.08}, "shifts": [{"from": "free Si(OEt)4's O bonded to C and Si", "eV": {"r²SCAN": -0.94, "RPBE": -1.05, "PBEsol": -0.84}, "initial-state_part_in_r²SCAN_eV": 1.84, "final-state_part_in_r²SCAN_eV": -2.78}], "in_r²SCAN": {"bader_charge_without_and_with_the_hole_e": [-1.36, -0.83], "species'_gain_of_bader_electrons_with_the_hole": 0.58, "range_of_the_like_atoms'_initial-state_shifts_from_this_one_eV": [0.0, 0.26], "correction_for_the_hole's_images_already_included_eV": -0.02}}, {"line": "O 1s", "atom": "O5", "which_is": "O in Si(OEt)4, bonded to C and Si", "atoms_like_it_with_itself": 1, "bond_lengths_ang": {"C": [1.43], "Si": [1.66]}, "height_over_the_clean_face's_outermost_heavy_atom_ang": 3.8, "doubt": "With a hole in every cell the work function is under 2 eV, so the species probably draws too many electrons. In one such test, putting the holes twice as far apart cut those by 30%, and the line by 0.11 eV.", "binding_energy_eV": {"r²SCAN": 532.23, "RPBE": 532.15, "PBEsol": 532.27}, "shifts": [{"from": "free Si(OEt)4's O bonded to C and Si", "eV": {"r²SCAN": -0.7, "RPBE": -0.84, "PBEsol": -0.66}, "initial-state_part_in_r²SCAN_eV": 1.22, "final-state_part_in_r²SCAN_eV": -1.92}], "in_r²SCAN": {"bader_charge_without_and_with_the_hole_e": [-1.38, -0.8], "species'_gain_of_bader_electrons_with_the_hole": 0.61, "correction_for_the_hole's_images_already_included_eV": -0.09}}, {"line": "C 1s", "atom": "C6", "which_is": "C in Si(OEt)4, bonded to 3 H and C", "atoms_like_it_with_itself": 4, "bond_lengths_ang": {"H": [1.09, 1.09, 1.09], "C": [1.51]}, "height_over_the_clean_face's_outermost_heavy_atom_ang": 4.5, "doubt": "With a hole in every cell the work function is under 2 eV, so the species probably draws too many electrons. In one such test, putting the holes twice as far apart cut those by 30%, and the line by 0.11 eV. The hole draws much of an electron from the slab, although it lies over 4 Å above the surface. That state may be weak in a spectrum, whose main line would then lie higher.", "binding_energy_eV": {"r²SCAN": 285.71, "RPBE": 285.73, "PBEsol": 285.63}, "shifts": [{"from": "free Si(OEt)4's C bonded to 3 H and C", "eV": {"r²SCAN": -0.08, "RPBE": -0.21, "PBEsol": -0.07}, "initial-state_part_in_r²SCAN_eV": 1.43, "final-state_part_in_r²SCAN_eV": -1.51}], "in_r²SCAN": {"bader_charge_without_and_with_the_hole_e": [0.02, -1.11], "species'_gain_of_bader_electrons_with_the_hole": 0.51, "range_of_the_like_atoms'_initial-state_shifts_from_this_one_eV": [-0.06, 0.29], "correction_for_the_hole's_images_already_included_eV": -0.15}}, {"line": "Mo 3d5/2", "atom": "Mo7", "which_is": "surface Mo bonded to 10 Mo, and to O and Si of the species", "atoms_like_it_with_itself": 1, "bond_lengths_ang": {"Mo": "2.69 to 3.21", "species O": [2.38], "species Si": [2.58]}, "height_over_the_clean_face's_outermost_heavy_atom_ang": 0.1, "binding_energy_eV": {"r²SCAN": 227.78, "RPBE": 227.77, "PBEsol": 227.78}, "shifts": [{"from": "the substrate's own line", "eV": {"r²SCAN": -0.11, "RPBE": -0.12, "PBEsol": -0.12}, "initial-state_part_in_r²SCAN_eV": -0.04, "final-state_part_in_r²SCAN_eV": -0.07}], "in_r²SCAN": {"bader_charge_without_and_with_the_hole_e": [0.13, -0.32], "correction_for_the_hole's_images_already_included_eV": 0.0}}, {"line": "Mo 3d5/2", "atom": "Mo8", "which_is": "surface Mo bonded to 10 Mo, and to O of the species", "atoms_like_it_with_itself": 3, "bond_lengths_ang": {"Mo": "2.67 to 3.19", "species O": [2.21]}, "height_over_the_clean_face's_outermost_heavy_atom_ang": 0.1, "binding_energy_eV": {"r²SCAN": 227.86, "RPBE": 227.84, "PBEsol": 227.85}, "shifts": [{"from": "the substrate's own line", "eV": {"r²SCAN": -0.04, "RPBE": -0.06, "PBEsol": -0.05}, "initial-state_part_in_r²SCAN_eV": 0.1, "final-state_part_in_r²SCAN_eV": -0.14}], "in_r²SCAN": {"bader_charge_without_and_with_the_hole_e": [0.21, -0.22], "range_of_the_like_atoms'_initial-state_shifts_from_this_one_eV": [-0.02, 0.12], "correction_for_the_hole's_images_already_included_eV": 0.0}}], "agreement_of_the_functionals": {"shifts_whose_sign_they_agree_on": 6, "shifts_whose_sign_they_disagree_on": 0, "other_shifts_within_0.1_eV_of_zero_in_one_or_more": 2, "their_mean_span": "0.15 eV, or 24% of the shifts' mean size"}, "clean_face's_top_atoms'_binding_energies_in_r²SCAN_eV": ["Mo bonded to 10 Mo, 0.0 Å deep: 227.71", "Mo bonded to 14 Mo, 2.1 Å deep: 228.03"], "structure": {"about": "In Å, with z along the outward normal. The atoms with lines are numbered, and the rest of the species and the slab's nearest atoms follow.", "cell_ang": [[10.891, 0.0, 0.0], [-3.63, 10.268, 0.0], [0.0, 0.0, 23.0]], "atoms": ["Si1 0.00 0.00 0.00", "O2 -1.22 1.47 -0.33", "C3 1.08 -2.40 0.96", "O4 1.18 -1.31 0.04", "O5 0.30 0.57 1.53", "C6 -2.19 -1.48 2.31", "Mo7 0.32 1.40 -2.14", "Mo8 -2.44 1.48 -2.17", "C -2.51 -0.98 0.92", "O -1.35 -1.06 0.06", "H -1.43 -0.87 2.79", "H -1.85 -2.52 2.28", "H -3.10 -1.44 2.92", "H -2.88 0.04 0.92", "H -3.27 -1.61 0.44", "C -0.52 3.55 0.81", "C -1.54 2.45 0.71", "H -0.70 4.13 1.72", "H 0.49 3.16 0.82", "H -0.61 4.29 -0.01", "H -1.60 1.90 1.65", "H -2.53 2.84 0.47", "C 1.53 1.52 3.34", "C 1.62 0.81 2.01", "H 1.02 2.48 3.23", "H 0.98 0.92 4.07", "H 2.53 1.71 3.74", "H 2.18 1.41 1.29", "H 2.16 -0.14 2.12", "C 2.43 -3.03 1.19", "H 2.35 -3.80 1.97", "H 2.81 -3.51 0.28", "H 3.16 -2.29 1.49", "H 0.36 -3.13 0.57", "H 0.67 -2.00 1.90", "Mo 1.24 -1.17 -2.14", "Mo -1.55 -1.21 -2.18", "Mo -0.57 4.02 -2.27", "Mo 2.12 -3.70 -2.27", "Mo -3.34 3.99 -2.25", "Mo -5.11 1.42 -2.23", "Mo -1.50 2.70 -4.36", "Mo 3.01 1.44 -2.22", "Mo -0.59 0.13 -4.34", "Mo -3.32 0.13 -4.36", "Mo 1.22 2.72 -4.39", "Mo -4.24 -1.15 -2.24", "Mo -4.24 6.52 -2.26", "Mo -4.22 2.70 -4.37", "Mo 2.11 0.16 -4.37", "Mo 2.14 3.98 -2.25", "Mo -9.66 6.56 -2.25", "Mo -6.97 6.53 -2.25"]}, "run_times": ["the ground state of a slab in VASP, in PBEsol and then RPBE and then r²SCAN (97 atoms): 3,619 s on 16 vCPUs (AMD EPYC).", "a core hole of a slab in VASP, in PBEsol and then RPBE and then r²SCAN, 8 runs (97 atoms): 2,389 to 4,332 s each on 16 vCPUs (AMD EPYC, Intel Xeon)."]}